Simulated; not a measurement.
{"material": "amorphous Hf₈₅Al₁₅ oxynitride with 15% N", "family": "amorphous high-κ oxides", "design": {"base": "Hf", "second": "Al", "second_percent": 15, "third": null, "third_percent": 0, "fourth": null, "fourth_percent": 0, "nitrogen": 15}, "nominal_atomic_percent": {"Al": 5.38, "Hf": 30.46, "N": 9.62, "O": 54.54}, "method": "One cell of this glass, which learned potentials quenched from the melt and DFT then relaxed. One cell's values scatter about the glass's. Springs kept the hot anions from pairing. So fast a quench leaves more disorder than a real glass has, and the composition may really crystallise or unmix. VASP then calculated the cells in r²SCAN+rVV10 at one k-point, without spin. A cell counts as relaxed if no force is over 0.15 eV/Å. A learned potential proposes how the ions follow a strain or a field, and directions in which it slides are pinned. That can leave one cell's modulus a fifth too high. The moduli are Voigt's averages, an upper bound. Neighbours are counted within 1.32 times the cation's usual distance to its three nearest anions, and their means are over the cations. The mean bond length averages each kind of bond's median. The formation energy is from the elements' crystals and molecules, whose runs had their own cutoff and k-meshes, with no correction. The electrons' responses are plain r²SCAN's. The spectrum is of independent electrons on a finer mesh, with the empty bands raised by HSE06's shift. Tauc's line is fitted where α is 30,000 to 200,000 per cm, and no gap is given where it ends well below the cells' lowest transitions. The index is at 633 nm, from ε∞ in a finite field, with that spectrum's dispersion.", "check_against_measurements": {"summary": "Against measurements on dense films and bulk glasses of oxides and oxynitrides, this method's mean error, and its root-mean-square error in a change, were: density 1% low and 5% (45 cases); Young's modulus 18% low and 21% (29 cases); index 1% high and 3% (34 cases); dielectric constant κ 3% low and 37% (76 cases); Tauc gap 13% low and 23% (31 cases, and 1 with no value). Over amorphous materials of all sorts, they were 1% high and 2% for 50 bond lengths, and 1% high and 13% for 53 coordination numbers. No formation energy or thermal conductivity was compared.", "properties": {"density": {"bar": "met", "least_change_taken_as_resolved": "12%"}, "Young's modulus": {"bar": "missed, with an error in a change of 21% (23% among films), against a bar of 11% and 64% for predicting no change", "least_change_taken_as_resolved": "26%"}, "refractive index": {"bar": "missed, with an error in a change of 4.1% among films, against a bar of 3.5% and 19% for predicting no change", "least_change_taken_as_resolved": "7%"}, "dielectric constant κ": {"bar": "missed, with an error in a change of 37% (45% among films), against a bar of 15% and 90% for predicting no change", "least_change_taken_as_resolved": "57%"}, "Tauc gap": {"bar": "missed, with an error in a change of 23%, against a bar of 9% and 39% for predicting no change", "least_change_taken_as_resolved": "26%"}, "mean bond length": {"bar": "missed, with an error in a change of 2.7% among films, against a bar of 2% and 22% for predicting no change", "least_change_taken_as_resolved": "4%"}, "mean coordination number": {"bar": "missed, with an error in a change of 13% (15% among films), against a bar of 10% and 69% for predicting no change", "least_change_taken_as_resolved": "17%"}}}, "atoms_in_the_cell": {"Al": 6, "Hf": 31, "N": 10, "O": 56}, "density_g_per_cm3": 8.85, "youngs_modulus_gpa": 137.42, "mean_coordination": 5.919, "mean_bond_length_angstrom": 2.071, "formation_energy_ev_per_atom": -3.3, "static_dielectric_constant": 19.788, "refractive_index": 2.154, "tauc_gap_ev": 4.57, "bulk_modulus_gpa": 123.238, "shear_modulus_gpa": 52.285, "electronic_dielectric_constant": 4.466, "hse06_gap_between_levels_at_gamma_ev": 4.177, "failures": [], "structure_from_the_learned_potential": {"cubic_cell_side_angstrom": 10.855, "positions_angstrom": {"Al": [[4.15, 10.317, 2.619], [1.329, 1.344, 6.398], [8.578, 8.225, 9.606], [3.418, 2.367, 3.536], [9.589, 2.111, 1.451], [8.373, 4.467, 8.674]], "Hf": [[4.805, 10.595, 7.076], [8.577, 7.896, 2.705], [0.656, 3.117, 4.014], [3.108, 7.481, 8.893], [10.506, 2.485, 9.381], [8.908, 10.66, 7.289], [4.182, 6.909, 1.744], [6.718, 1.047, 4.758], [5.145, 9.359, 10.269], [5.443, 8.296, 4.804], [4.489, 3.382, 6.45], [0.435, 10.232, 9.43], [6.994, 6.505, 0.15], [8.643, 10.457, 0.637], [6.105, 6.312, 7.522], [4.822, 4.326, 10.177], [10.047, 10.841, 4.212], [8.976, 7.241, 6.291], [3.117, 1.777, 9.137], [1.352, 7.992, 0.984], [1.364, 0.989, 1.416], [5.725, 4.263, 3.18], [0.52, 6.358, 3.643], [1.926, 4.427, 1.0], [6.015, 1.306, 1.403], [1.88, 9.14, 6.03], [9.765, 5.255, 1.078], [10.723, 6.444, 8.953], [3.304, 5.801, 4.924], [0.955, 4.463, 7.032], [6.466, 1.732, 9.101]], "N": [[10.78, 4.576, 2.677], [10.65, 1.533, 2.902], [10.25, 0.75, 0.169], [4.163, 3.936, 4.39], [10.647, 0.714, 7.992], [0.831, 10.687, 5.339], [4.82, 2.925, 8.504], [10.253, 4.405, 8.7], [3.24, 8.226, 10.781], [2.234, 6.45, 2.419]], "O": [[5.712, 7.928, 0.794], [6.177, 10.035, 5.592], [9.507, 7.946, 8.13], [6.096, 2.718, 10.85], [8.017, 1.231, 1.797], [0.163, 2.816, 6.007], [9.01, 9.964, 9.407], [6.84, 7.87, 9.315], [4.435, 6.954, 6.149], [2.115, 3.038, 2.515], [6.898, 8.332, 3.481], [4.796, 2.692, 2.281], [5.927, 4.635, 6.509], [3.432, 5.529, 0.29], [5.224, 1.535, 5.958], [10.513, 7.291, 1.983], [2.988, 4.681, 6.703], [4.135, 8.654, 3.07], [9.068, 3.494, 0.499], [6.971, 0.288, 7.729], [0.732, 2.848, 0.297], [6.812, 5.011, 9.535], [8.095, 5.701, 7.427], [4.565, 8.86, 8.313], [0.222, 8.288, 10.18], [4.731, 0.372, 9.154], [8.656, 0.869, 5.399], [4.972, 6.274, 3.61], [2.884, 0.757, 7.278], [8.048, 6.053, 1.872], [10.687, 6.154, 6.763], [3.24, 3.086, 10.718], [5.655, 5.256, 1.203], [6.937, 2.895, 3.943], [1.682, 8.955, 8.035], [1.76, 6.065, 8.494], [1.517, 2.797, 8.319], [1.237, 9.835, 1.616], [2.336, 2.179, 5.008], [2.957, 0.716, 2.815], [1.962, 0.465, 10.244], [8.259, 2.644, 8.742], [6.834, 0.106, 10.621], [3.771, 9.536, 5.673], [6.941, 7.532, 6.121], [1.773, 7.447, 5.004], [4.585, 6.064, 8.914], [9.265, 9.815, 2.636], [9.503, 7.019, 4.33], [8.951, 6.395, 10.185], [0.636, 5.75, 0.075], [5.673, 0.298, 3.218], [9.313, 9.285, 5.901], [1.343, 4.915, 4.896], [8.285, 8.44, 0.597], [4.633, 10.656, 0.946]]}}, "structure_relaxed_by_dft": {"cubic_cell_side_angstrom": 10.809, "positions_angstrom": {"Al": [[4.091, 10.278, 2.638], [1.276, 1.354, 6.455], [8.544, 8.215, 9.565], [3.404, 2.362, 3.574], [9.527, 2.092, 1.467], [8.36, 4.465, 8.643]], "Hf": [[4.812, 10.557, 7.039], [8.535, 7.834, 2.676], [0.635, 3.094, 4.017], [3.113, 7.435, 8.766], [10.433, 2.473, 9.364], [8.886, 10.441, 7.267], [4.202, 6.873, 1.772], [6.717, 1.043, 4.754], [5.058, 9.335, 10.229], [5.419, 8.276, 4.783], [4.48, 3.389, 6.439], [0.423, 10.187, 9.434], [6.959, 6.491, 0.129], [8.601, 10.401, 0.672], [6.096, 6.321, 7.522], [4.809, 4.29, 10.158], [9.999, 10.762, 4.219], [8.927, 7.197, 6.194], [3.11, 1.752, 9.097], [1.357, 7.906, 0.945], [1.37, 1.013, 1.426], [5.723, 4.255, 3.195], [0.505, 6.321, 3.617], [1.932, 4.417, 1.025], [5.963, 1.284, 1.412], [1.903, 9.146, 5.989], [9.753, 5.219, 1.008], [10.677, 6.487, 8.846], [3.27, 5.803, 4.913], [0.958, 4.44, 7.004], [6.473, 1.704, 9.085]], "N": [[10.74, 4.544, 2.634], [10.604, 1.522, 2.891], [10.203, 0.762, 0.177], [4.136, 3.95, 4.379], [10.599, 0.648, 7.941], [0.841, 10.679, 5.314], [4.822, 2.906, 8.481], [10.239, 4.41, 8.68], [3.206, 8.195, 10.658], [2.242, 6.405, 2.425]], "O": [[5.66, 7.903, 0.764], [6.216, 9.987, 5.588], [9.404, 8.112, 7.991], [6.08, 2.701, 0.012], [7.966, 1.219, 1.834], [0.101, 2.819, 5.989], [8.957, 9.952, 9.433], [6.819, 7.818, 9.231], [4.36, 6.969, 6.178], [2.113, 3.017, 2.528], [6.843, 8.313, 3.411], [4.778, 2.696, 2.301], [5.924, 4.646, 6.483], [3.449, 5.502, 0.322], [5.227, 1.539, 5.952], [10.467, 7.25, 1.962], [2.982, 4.693, 6.686], [4.102, 8.608, 3.049], [9.054, 3.441, 0.442], [6.986, 0.246, 7.727], [0.752, 2.864, 0.279], [6.805, 4.978, 9.498], [8.097, 5.725, 7.423], [4.574, 8.824, 8.251], [0.141, 8.25, 10.127], [4.719, 0.376, 9.116], [8.634, 0.826, 5.424], [4.969, 6.267, 3.641], [2.858, 0.677, 7.269], [8.042, 5.999, 1.814], [10.643, 6.178, 6.747], [3.23, 3.056, 10.679], [5.655, 5.246, 1.231], [6.942, 2.901, 3.961], [1.643, 8.864, 7.978], [1.753, 6.003, 8.465], [1.503, 2.728, 8.206], [1.266, 9.774, 1.548], [2.327, 2.216, 5.067], [2.908, 0.716, 2.872], [1.943, 0.485, 10.202], [8.247, 2.649, 8.714], [6.779, 0.09, 10.614], [3.799, 9.536, 5.594], [6.9, 7.486, 6.056], [1.727, 7.465, 4.957], [4.584, 6.018, 8.9], [9.254, 9.737, 2.608], [9.392, 6.843, 4.264], [8.928, 6.398, 10.076], [0.677, 5.775, 0.063], [5.608, 0.305, 3.239], [9.293, 9.191, 5.683], [1.308, 4.908, 4.894], [8.208, 8.376, 0.592], [4.542, 10.627, 0.956]]}}, "run_times": ["melt and quench on the learned potential PET-MAD-S 1.6 (with VASP's single points, to correct its pressure), 6 runs (98 to 103 atoms): 5,694 to 10,044 s each on 4 vCPUs (AMD EPYC).", "r²SCAN+rVV10 relaxation in VASP, 6 runs (98 to 103 atoms): 302 to 502 s each on 16 vCPUs (AMD EPYC, Intel Xeon).", "r²SCAN response to a field in VASP, 4 runs (98 to 103 atoms): 1,153 to 2,288 s each on 16 vCPUs (AMD EPYC, Intel Xeon).", "r²SCAN+rVV10 force constants in VASP, 4 runs (98 to 103 atoms): 561 to 811 s each on 16 vCPUs (AMD EPYC, Intel Xeon).", "r²SCAN+rVV10 elastic constants in VASP, 6 runs (98 to 103 atoms): 873 to 1,300 s each on 16 vCPUs (AMD EPYC, Intel Xeon).", "HSE06 levels in VASP, 4 runs (98 to 103 atoms): 159 to 264 s each on 16 vCPUs (AMD EPYC, Intel Xeon).", "r²SCAN optical spectrum in VASP, 4 runs (98 to 103 atoms): 486 to 862 s each on 16 vCPUs (AMD EPYC, Intel Xeon)."]}